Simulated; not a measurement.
{"formula": "K3SrCe2S6", "space_group": "C2/m", "property": "magnetic ground state among collinear orders", "method": {"name": "r²SCAN+rVV10", "program": "dft", "known_error": "On compounds of Ce, Yb and the actinides in our tests, it told rightly whether a magnet has a net moment or is an antiferromagnet in 29 of 41, and gave moments to 30 of 43 that have no magnetic order. Its competing phases and elements may have used any of our builds. Put on one zero, their energies agreed within 0.13 meV per atom in nine of ten, but about one magnetic run in fifty ended in another state."}, "notes": ["The moments are spins alone, and a site's is that within a sphere whose radius is about 0.4 of its atom's shortest bond.", "r²SCAN leaves the 4f electron of trivalent Ce at the Fermi level, which can make an insulator a metal. A partly filled 4f shell has several states in r²SCAN, and a calculation can end in one that is up to 0.1 eV per atom above the lowest.", "r²SCAN+rVV10 can give a metal moments that are too large, or that the real one lacks, and can choose the wrong order.", "The moment on Ce is the spin alone, without the orbital moment, which opposes the spin and is usually larger."], "caution": "Some of these results are doubtful; see the notes after them.", "values": {"magnetic_order": "antiferromagnetic", "kind_of_order_is_decided_in_this_method": false, "net_moment_μB_per_formula_unit": 0.0, "site_moments_μB": {"Ce": [0.56, -0.56]}, "list_of_orders": [{"order": "the ground state's order (spins opposed in half of the Ce–Ce pairs at 4.20 Å, none at 4.22 Å and half at 7.63 Å)", "energy_meV_per_magnetic_atom": -64}, {"order": "spins opposed in half of the Ce–Ce pairs at 4.20 Å, all at 4.22 Å and half at 7.63 Å", "energy_meV_per_magnetic_atom": -63}, {"order": "spins opposed in all of the Ce–Ce pairs at 4.20 Å, none at 4.22 Å and all at 7.63 Å", "energy_meV_per_magnetic_atom": -63}, {"order": "spins opposed in all of the Ce–Ce pairs at 4.20 Å, none at 4.22 Å and none at 7.63 Å", "energy_meV_per_magnetic_atom": -63}, {"order": "parallel spins", "energy_meV_per_magnetic_atom": 0}]}, "structure": {"cell": {"a": 7.283, "b": 12.611, "c": 7.639, "beta": 108.6}, "sites": [["K", "2a", 0, 0, 0], ["K", "4g", 0, 0.3378, 0], ["Sr", "2d", 0, 0.5, 0.5], ["Ce", "4h", 0, 0.1673, 0.5], ["S", "4i", 0.2178, 0, 0.7084], ["S", "8j", 0.2458, 0.3238, 0.709]], "relaxed_in": "r²SCAN+rVV10", "starting_structure": "a calculated one from the Alexandria database"}, "ground_state": {"method": "r²SCAN+rVV10", "program": "dft", "energy_above_hull_meV_per_atom": 0}, "notes_on_the_results": {"notes": ["By their coarse meshes of k-points, the list's energies can be several meV off.", "The magnetic order is undecided, since the states that were compared may fill their orbitals differently. The values are for the one that ends lowest. Spins are opposed in half of the Ce–Ce pairs at 4.20 Å and in none at 4.22 Å. The spins form (1 1 −1) layers 1.8 to 3.6 Å apart, two up and two down.", "This is the lowest state found from 11 collinear starts. The list's distances and energies, per Ce, are from rougher runs with fewer k-points, on the structure relaxed from parallel spins. With the full k-points, and relaxed only where that promised a gain, this state lies 64 meV per Ce below parallel spins. Relaxing this order promised next to no gain, so its structure is the one to which the parallel start relaxed. The list leaves out further states, from −62 up.", "In our runs on such 4f spins, the parallel order and the best opposed one mostly lie within a few meV, so a difference this large probably comes from another filling of the 4f orbitals. So the order is in doubt.", "The ground state's Fermi level lies less than 0.1 eV above a gap of about 1.3 eV, with 2 electrons between them for every 24 atoms, and less than 0.1 eV below a gap of about 0.6 eV, with 2 holes between them for every 24 atoms."]}}